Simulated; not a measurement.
{"formula": "NiPdZnAl", "space_group": "P4mm", "property": "plasma frequency and Fermi velocity", "method": {"name": "r²SCAN", "program": "The DFT code and BoltzTraP2 26.3.1", "known_error": "In our tests on 28 metals, its plasma frequencies missed the measured ones by 13% in the median and were mostly too high, most of all in the magnets Fe and FeSn, at 1.7 and 2.6 times the measured."}, "notes": ["BoltzTraP2 interpolated the bands from 2208 irreducible k-points. The sums over the Fermi surface are at 300 K, without spin–orbit coupling. The plasma frequency is Drude's, unscreened. All electrons are taken to have one mean free path λ, which isn't calculated. Correlations that make electrons heavier are left out."], "structure": {"cell": {"a": 2.914, "c": 6.059}, "sites": [["Ni", "1a", 0, 0, 0], ["Pd", "1a", 0, 0, 0.486], ["Zn", "1b", 0.5, 0.5, 0.7649], ["Al", "1b", 0.5, 0.5, 0.2237]], "relaxed_in": "r²SCAN", "starting_structure": "a calculated one from the Alexandria database"}, "values": {"plasma_frequency_eV": 6.55, "rms_fermi_velocity_1e5_m_per_s": 7.22, "resistivity_times_mean_free_path_1e-16_ohm_m2": 8.54, "lowest_plasma_frequency_eV": 6.36, "highest_plasma_frequency_eV": 6.9, "resistivity_times_mean_free_path_along_best_axis_1e-16_ohm_m2": 8.52, "resistivity_times_mean_free_path_along_worst_axis_1e-16_ohm_m2": 8.55}, "ground_state": {"method": "r²SCAN", "program": "dft", "energy_above_hull_meV_per_atom": 35, "magnetic_order": "none"}, "notes_on_the_results": {"notes": ["The plasma frequency is 6.36 eV in the ab plane and 6.90 along c, with a root mean square of 6.55. On their own k-mesh, these sums have 0.40 states per eV and atom at the Fermi level.", "The resistivity times λ is 8.55 × 10⁻¹⁶ Ω m² in the ab plane and 8.52 along c, with a harmonic mean of 8.54."]}, "run_times": {"this_property": ["r²SCAN single point with band energies, 6 runs (4 atoms, 968 k-points): from 12 s (bands at 147 k-points) to 28 s (bands at 858 k-points) on 4 vCPUs, summing to 1.9 min.", "r²SCAN single point with band energies (4 atoms, 968 k-points, bands at 2,208 k-points): 11 s on 16 vCPUs (AMD EPYC).", "BoltzTraP2, band interpolation and Boltzmann transport, 4 runs (4 atoms, 4 bands): from 12 s (147 irreducible k-points) to 54 s (2,208 irreducible k-points) on 4 vCPUs (AMD EPYC), summing to 97 s.", "Together these used 17 vCPU-minutes."]}}